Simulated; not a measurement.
{"formula": "Na2Te2O5", "space_group": "C2/c", "property": "orbital make-up of the electronic states", "method": {"name": "r²SCAN, with Löwdin's projections of the states", "program": "our DFT code", "known_error": "In our tests on 61 crystals, our DFT code and VASP agreed within 0.05 eV on a centre and 1 point on a share nine times in ten, but another choice of orbitals often changes a share by 10 to 60% of itself, and typically moves a centre by 0.1 eV, or by 0.3 for an early metal's d and 0.7 for a metal's p."}, "notes": ["Our DFT code projects the states on free atoms' orbitals, made orthogonal by Löwdin's method, and our own script averages over energy, so counts and shares are approximate.", "A shell's centre is the mean energy of the middle 80% of its filled states, over all its element's atoms, and its marks are the means around their 10% and 90% points. Its count includes its share of the bonds, so a formally empty shell has one too.", "What a shell has below the lowest energy that is counted, as in the 2s bands of N, O and F, is left out, so its count can be short.", "Energies are from the valence-band top, and states are counted down to −12 eV, or −17 for Te 5s. A shell may have gaps between its marks, so its centre is a mean and needn't be a level. Weight in a distant band can pull a mark far out, and the centre too.", "The shares of the highest filled and the lowest empty state are means over any states that are degenerate with them. Those within 0.3 eV can differ, since a flatter band nearby can outweigh that state.", "The rest of the states lies in shells that aren't named, such as most elements' outer s, or in no orbital, as between the atoms. Most metals' empty p shells aren't projected on, so their neighbours' counts and shares take in part of that weight.", "These states are calculated without spin–orbit coupling, which would split Te 5p.", "The remaining notes are on the crystal's structure and ground state.", "The gap in r²SCAN is typically 20 to 30% too narrow, by our tests."], "structure": {"cell": {"a": 23.513, "b": 4.894, "c": 9.741, "beta": 102.63}, "sites": [["Na", "8f", 0.0511, 0.0174, 0.4111], ["Na", "8f", 0.1709, 0.0068, 0.706], ["Te", "8f", 0.06, 0.4954, 0.1779], ["Te", "8f", 0.1896, 0.4114, 0.4537], ["O", "8f", 0.046, 0.47, 0.861], ["O", "8f", 0.0523, 0.1194, 0.1549], ["O", "8f", 0.1459, 0.4958, 0.248], ["O", "8f", 0.1475, 0.0989, 0.4621], ["O", "8f", 0.2469, 0.252, 0.3654]], "relaxed_in": "r²SCAN", "starting_structure": "a measured one from the Crystallography Open Database"}, "values": {"filled_shells": {"Te 5s": {"electrons_per_atom": 1.3, "centre_eV": -8.34, "lower_mark_eV": -10.7, "upper_mark_eV": -1.0}, "Te 5p": {"electrons_per_atom": 2.0, "centre_eV": -4.17, "lower_mark_eV": -6.4, "upper_mark_eV": -1.1}, "O 2p": {"electrons_per_atom": 5.0, "centre_eV": -2.5, "lower_mark_eV": -5.7, "upper_mark_eV": -0.9}}, "shares_within_0.3_eV_of_the_valence_band_top_percent": {"O 2p": 65, "Te 5p": 19, "Te 5s": 13, "the rest": 4}, "shares_within_0.3_eV_of_the_conduction_band_bottom_percent": {"Te 5p": 60, "O 2p": 21, "Te 5s": 1, "the rest": 19}, "shares_of_the_highest_filled_state_percent": {"O 2p": 61, "Te 5p": 23, "Te 5s": 12, "the rest": 4}, "shares_of_the_lowest_empty_state_percent": {"Te 5p": 64, "O 2p": 16, "Te 5s": 1, "the rest": 19}}, "ground_state": {"method": "r²SCAN", "program": "our DFT code", "energy_above_hull_meV_per_atom": 0, "magnetic_order": "none"}, "run_times": {"this_property": ["Our DFT code, r²SCAN single point with density of states (36 atoms, 108 k-points, 864-point k-mesh for the density of states): 3.0 min on 16 vCPUs (AMD EPYC)."]}}